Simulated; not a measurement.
{"formula": "NaSbCl2F4", "space_group": "P4_2/m", "property": "orbital make-up of the electronic states", "method": {"name": "r²SCAN, with Löwdin's projections of the states", "program": "our DFT code", "known_error": "In our tests on 61 crystals, our DFT code and VASP agreed within 0.05 eV on a centre and 1 point on a share nine times in ten, but another choice of orbitals often changes a share by 10 to 60% of itself, and typically moves a centre by 0.1 eV, or by 0.3 for an early metal's d and 0.7 for a metal's p."}, "notes": ["Our DFT code projects the states on free atoms' orbitals, made orthogonal by Löwdin's method, and our own script averages over energy, so counts and shares are approximate.", "A shell's centre is the mean energy of the middle 80% of its filled states, over all its element's atoms, and its marks are the means around their 10% and 90% points. Its count includes its share of the bonds, so a formally empty shell has one too.", "What a shell has below the lowest energy that is counted, as in the 2s bands of N, O and F, is left out, so its count can be short.", "Energies are from the valence-band top, and states are counted down to −12 eV, or −17 for Sb 5s. A shell may have gaps between its marks, so its centre is a mean and needn't be a level. Weight in a distant band can pull a mark far out, and the centre too.", "The shares of the highest filled and the lowest empty state are means over any states that are degenerate with them. Those within 0.3 eV can differ, since a flatter band nearby can outweigh that state.", "The rest of the states lies in shells that aren't named, such as most elements' outer s, or in no orbital, as between the atoms. Most metals' empty p shells aren't projected on, so their neighbours' counts and shares take in part of that weight.", "These states are calculated without spin–orbit coupling, which would split Sb 5p.", "The remaining notes are on the crystal's structure and ground state.", "The gap of a halide in r²SCAN is typically 25 to 35% too narrow, by our tests."], "structure": {"cell": {"a": 5.763, "c": 9.646}, "sites": [["Na", "2e", 0, 0, 0.25], ["Sb", "2c", 0, 0.5, 0], ["Cl", "4j", 0.3011, 0.2312, 0], ["F", "8k", 0.149, 0.6813, 0.1412]], "relaxed_in": "r²SCAN", "starting_structure": "a calculated one, made by putting other elements into a structure from the Materials Project or the Crystallography Open Database and relaxing it with the learned potential PET-OMat"}, "values": {"filled_shells": {"Sb 5s": {"electrons_per_atom": 0.8, "centre_eV": -8.28, "lower_mark_eV": -13.4, "upper_mark_eV": -6.8}, "Sb 5p": {"electrons_per_atom": 1.0, "centre_eV": -4.34, "lower_mark_eV": -4.8, "upper_mark_eV": -2.0}, "Cl 3p": {"electrons_per_atom": 5.4, "centre_eV": -0.76, "lower_mark_eV": -3.0, "upper_mark_eV": -0.1}, "F 2p": {"electrons_per_atom": 5.6, "centre_eV": -2.83, "lower_mark_eV": -5.0, "upper_mark_eV": -1.6}}, "shares_within_0.3_eV_of_the_valence_band_top_percent": {"Cl 3p": 90, "F 2p": 9, "the rest": 1}, "shares_within_0.3_eV_of_the_conduction_band_bottom_percent": {"Sb 5s": 41, "F 2p": 23, "Cl 3p": 20, "the rest": 15}, "shares_of_the_highest_filled_state_percent": {"Cl 3p": 95, "F 2p": 4, "the rest": 1}, "shares_of_the_lowest_empty_state_percent": {"Sb 5s": 38, "F 2p": 21, "Cl 3p": 19, "the rest": 22}}, "ground_state": {"method": "r²SCAN", "program": "our DFT code", "energy_above_hull_meV_per_atom": 14, "magnetic_order": "none"}, "run_times": {"this_property": ["Our DFT code, r²SCAN single point with density of states (16 atoms, 75 k-points, 600-point k-mesh for the density of states): 31 s on 16 vCPUs (Intel Xeon)."]}}